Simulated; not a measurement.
{"formula": "SrAu2In2", "space_group": "Pnma", "property": "vacancy", "of": {"defect": "Sr vacancy", "charge": 0}, "method": {"name": "r²SCAN supercell, relaxed in a fixed cell", "program": "dft", "known_error": "In 25 pure metals the vacancy's energy was 0.3 eV from the measured one on average and up to 1.1 eV off; no alloy or metallic compound was checked, and of magnetic compounds only two oxides, whose O vacancies were 0.3 and 0.9 eV too high."}, "notes": ["It is in a supercell of 60 atoms that repeats every 9.8 Å.", "Its cell was run without spin, so no moment was looked for.", "In the compound the chemical potential of Sr is at most its element's, and wherever it is lower, the vacancy costs less by as much.", "The values leave out spin–orbit coupling."], "caution": "The crystal's structure or ground state is in some doubt; see the notes after the results.", "values": {"formation_energy_with_its_atom_put_in_its_element_eV": 3.23, "the_same_with_no_atom_moved_eV": 3.39, "element_as": "fcc Sr (space group Fm-3m, ferromagnetic in r²SCAN, unlike the real metal; the moments lower that metal by about 8 meV per Sr atom)", "change_of_net_moment_muB": null}, "structure": {"cell": {"a": 8.627, "b": 4.651, "c": 12.363}, "sites": [["Sr", "4c", 0.2123, 0.25, 0.1674], ["Au", "4c", 0.4063, 0.25, 0.4831], ["Au", "4c", 0.4858, 0.25, 0.8312], ["In", "4c", 0.0958, 0.25, 0.4477], ["In", "4c", 0.1496, 0.25, 0.86]], "relaxed_in": "r²SCAN", "starting_structure": "a measured one from the Crystallography Open Database"}, "ground_state": {"method": "r²SCAN", "program": "dft", "energy_above_hull_meV_per_atom": 0, "magnetic_order": "none"}, "notes_on_the_results": {"notes": ["Relaxing moves the nearest atoms: 7 Au by between 0.13 Å inwards and 0.12 Å outwards; 5 In by 0.11 Å inwards on average.", "A learned potential (PET-OMat) gave DFT its first guess, and found no other low minimum by pushing the atoms around this vacancy.", "The remaining notes are on the crystal's structure and ground state.", "Learned potentials relaxed some other structures of this formula and put them higher, and DFT didn't calculate them, so one may still be lower."]}, "run_times": {"this_property": ["The learned potential PET-OMat, relaxations of a supercell with a vacancy (59 atoms, 1 defect position): 31 s on 16 vCPUs (AMD EPYC).", "r²SCAN relaxation in a fixed cell, 2 runs (12 k-points, 4 steps): 1.9 min (59 atoms) and 3.2 min (60 atoms) on 16 vCPUs (Intel Xeon).", "r²SCAN single point (20 atoms, 360 k-points): 7 s on one H100 GPU.", "r²SCAN single point (20 atoms, 36 k-points): 14 s on 4 vCPUs (Intel Xeon 6975P-C).", "r²SCAN single point, 3 runs: from 2.2 min (59 atoms, 12 k-points) to 14 min (59 atoms, 120 k-points) on 16 vCPUs (Intel Xeon), summing to 29 min.", "Together these used 9.2 vCPU-hours and 7 s of an H100.", "Its runs, timed or not, include those on the perfect crystal, but not any shared ones behind its element's energy."]}}